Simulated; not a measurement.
{"material": "amorphous Dy₂O₃ on GaN", "family": "amorphous insulators on GaN and silicon carbide", "design": {"channel": "GaN", "host": "Dy", "guest": null, "share": 0.3, "nitrogen": 0}, "what": "one periodic stack of amorphous Dy₂O₃ and GaN(0001), with two interfaces", "formula": "Dy40Ga120H18N120O69", "method": "Quenched from the melt with the learned potential PET-MAD, and partly relaxed in r²SCAN (our DFT code) with the channel's inner planes held. The barriers use this stack's line-up, HSE06 edges for the channel, and dielectric-dependent PBE0 edges for the vibrating glass. The channel is two mirrored halves, whose backs are capped with hydrogen and face each other across a gap.", "check_against_measurements": {"summary": "Barriers for holes were compared with 18 photoemission values from three groups, mostly of simple oxides on GaN. A change of insulator within one group's values was 0.63 eV off, against 1.03 eV for predicting no change, but among the metal oxides alone it was hardly better than predicting no change. Barriers for electrons failed the same check (1.6 eV off, no better than no change), and oxynitrides, the interface's own dipole and the other properties are unchecked.", "properties": {"barrier for holes": {"bar": "missed, with an error in a change of 0.63 eV, where 0.5 was allowed and predicting no change gives 1.03", "least_change_taken_as_resolved": "0.65 eV"}}, "failed": {"barrier for electrons": "an error in a change of 1.63 eV, against a bar of 0.50 and 1.60 for predicting no change"}}, "known_limit": "Against 12 measured cases on GaN and SiC, ten of this method's conduction edges were within about 0.8 eV, as often high as low. MgO's was about 3 eV too low, and that of an oxide of Al and Ti 1.5 eV too high. So a change in the barrier for electrons between insulators was no better than predicting none. Where our DFT code holds a lanthanide's 4f shell in the core, it uses pslibrary's PAW files with an added f projector. That projector was set by agreement with VASP, so a repeat in VASP isn't wholly independent.", "caveats": ["The learned potential treated Dy as Y. DFT has Dy with its 4f shell in the core, so the edges leave out any 4f levels.", "By our own rule, a cell is partly crystallised if its cations' strongest Bragg peak is over half a perfect crystal's. Glassy ones have 0.15 to 0.4 of it, and some lie between.", "The hybrid's gaps of these glasses can miss those of real films by about 2 eV either way. Silica's is 9.9 eV against a measured 8.9 (Afanas'ev and Stesmans, 2000), and MgO's barriers on GaN are 2.3 eV for holes and 0.1 for electrons, against a measured 1.2 and 2.8 (Supardan and colleagues, 2019)."], "quench_ps": 13.8, "partly_crystallised": false, "strongest_bragg_peak_of_the_cations": 0.278, "barriers_ev": {"electrons": 0.661, "holes": 1.594}, "r2scan_gap_at_one_k_point_ev": 2.382, "largest_force_left_ev_angstrom": 0.058, "structure_from_learned_potential": {"lattice_angstrom": [[9.567, 5.524, 0.0], [-9.567, 5.524, 0.0], [0.0, 0.0, 45.969]], "sites_fractional": [["Ga", 0.9951, 0.4977, 0.6104], ["Ga", 0.1641, 0.8301, 0.601], ["Ga", 0.0016, 0.9996, 0.6091], ["Ga", 0.1703, 0.3454, 0.6124], ["Ga", 0.34, 0.6696, 0.6111], ["Ga", 0.3293, 0.1709, 0.6116], ["Ga", 0.5009, 0.4989, 0.6109], ["Ga", 0.6713, 0.8319, 0.6119], ["Ga", 0.5031, 0.0004, 0.6115], ["Ga", 0.6639, 0.3308, 0.6129], ["Ga", 0.8306, 0.6598, 0.6117], ["Ga", 0.8425, 0.1697, 0.6111], ["N", 0.1685, 0.6647, 0.5963], ["N", 0.3329, 0.001, 0.5975], ["N", 0.1658, 0.1729, 0.5969], ["N", 0.3367, 0.5032, 0.5962], ["N", 0.5052, 0.8361, 0.5969], ["N", 0.4986, 0.3303, 0.5967], ["N", 0.6684, 0.6659, 0.5968], ["N", 0.8342, 0.9984, 0.5962], ["N", 0.67, 0.1669, 0.5978], ["N", 0.8289, 0.4958, 0.5962], ["N", 0.9965, 0.8288, 0.5953], ["N", 0.0027, 0.337, 0.596], ["Ga", 0.167, 0.6635, 0.5531], ["Ga", 0.336, 0.003, 0.5534], ["Ga", 0.1669, 0.1686, 0.5544], ["Ga", 0.3337, 0.4997, 0.5542], ["Ga", 0.5013, 0.8338, 0.5545], ["Ga", 0.5006, 0.3336, 0.5545], ["Ga", 0.6666, 0.6667, 0.5545], ["Ga", 0.8324, 0.9996, 0.5541], ["Ga", 0.668, 0.1678, 0.5549], ["Ga", 0.8321, 0.4991, 0.5543], ["Ga", 0.9967, 0.8324, 0.5527], ["Ga", 0.0006, 0.3332, 0.5541], ["N", 0.0, 0.5, 0.5399], ["N", 0.1667, 0.8333, 0.5399], ["N", 0.0, 0.0, 0.5399], ["N", 0.1667, 0.3333, 0.5399], ["N", 0.3333, 0.6667, 0.5399], ["N", 0.3333, 0.1667, 0.5399], ["N", 0.5, 0.5, 0.5399], ["N", 0.6667, 0.8333, 0.5399], ["N", 0.5, 0.0, 0.5399], ["N", 0.6667, 0.3333, 0.5399], ["N", 0.8333, 0.6667, 0.5399], ["N", 0.8333, 0.1667, 0.5399], ["Ga", 0.0, 0.5, 0.4974], ["Ga", 0.1667, 0.8333, 0.4974], ["Ga", 0.0, 0.0, 0.4974], ["Ga", 0.1667, 0.3333, 0.4974], ["Ga", 0.3333, 0.6667, 0.4974], ["Ga", 0.3333, 0.1667, 0.4974], ["Ga", 0.5, 0.5, 0.4974], ["Ga", 0.6667, 0.8333, 0.4974], ["Ga", 0.5, 0.0, 0.4974], ["Ga", 0.6667, 0.3333, 0.4974], ["Ga", 0.8333, 0.6667, 0.4974], ["Ga", 0.8333, 0.1667, 0.4974], ["N", 0.1667, 0.6667, 0.4834], ["N", 0.3333, 1.0, 0.4834], ["N", 0.1667, 0.1667, 0.4834], ["N", 0.3333, 0.5, 0.4834], ["N", 0.5, 0.8333, 0.4834], ["N", 0.5, 0.3333, 0.4834], ["N", 0.6667, 0.6667, 0.4834], ["N", 0.8333, 1.0, 0.4834], ["N", 0.6667, 0.1667, 0.4834], ["N", 0.8333, 0.5, 0.4834], ["N", 0.0, 0.8333, 0.4834], ["N", 1.0, 0.3333, 0.4834], ["Ga", 0.1667, 0.6667, 0.4409], ["Ga", 0.3333, 1.0, 0.4409], ["Ga", 0.1667, 0.1667, 0.4409], ["Ga", 0.3333, 0.5, 0.4409], ["Ga", 0.5, 0.8333, 0.4409], ["Ga", 0.5, 0.3333, 0.4409], ["Ga", 0.6667, 0.6667, 0.4409], ["Ga", 0.8333, 1.0, 0.4409], ["Ga", 0.6667, 0.1667, 0.4409], ["Ga", 0.8333, 0.5, 0.4409], ["Ga", 0.0, 0.8333, 0.4409], ["Ga", 1.0, 0.3333, 0.4409], ["N", 0.0, 0.5, 0.4269], ["N", 0.1667, 0.8333, 0.4269], ["N", 0.0, 0.0, 0.4269], ["N", 0.1667, 0.3333, 0.4269], ["N", 0.3333, 0.6667, 0.4269], ["N", 0.3333, 0.1667, 0.4269], ["N", 0.5, 0.5, 0.4269], ["N", 0.6667, 0.8333, 0.4269], ["N", 0.5, 0.0, 0.4269], ["N", 0.6667, 0.3333, 0.4269], ["N", 0.8333, 0.6667, 0.4269], ["N", 0.8333, 0.1667, 0.4269], ["Ga", 0.0, 0.5, 0.3844], ["Ga", 0.1667, 0.8333, 0.3844], ["Ga", 0.0, 0.0, 0.3844], ["Ga", 0.1667, 0.3333, 0.3844], ["Ga", 0.3333, 0.6667, 0.3844], ["Ga", 0.3333, 0.1667, 0.3844], ["Ga", 0.5, 0.5, 0.3844], ["Ga", 0.6667, 0.8333, 0.3844], ["Ga", 0.5, 0.0, 0.3844], ["Ga", 0.6667, 0.3333, 0.3844], ["Ga", 0.8333, 0.6667, 0.3844], ["Ga", 0.8333, 0.1667, 0.3844], ["N", 0.1667, 0.6667, 0.3704], ["N", 0.3333, 1.0, 0.3704], ["N", 0.1667, 0.1667, 0.3704], ["N", 0.3333, 0.5, 0.3704], ["N", 0.5, 0.8333, 0.3704], ["N", 0.5, 0.3333, 0.3704], ["N", 0.6667, 0.6667, 0.3704], ["N", 0.8333, 1.0, 0.3704], ["N", 0.6667, 0.1667, 0.3704], ["N", 0.8333, 0.5, 0.3704], ["N", 0.0, 0.8333, 0.3704], ["N", 1.0, 0.3333, 0.3704], ["H", 0.3333, 1.0, 0.3482], ["H", 0.1667, 0.1667, 0.3482], ["H", 0.3333, 0.5, 0.3482], ["H", 0.5, 0.8333, 0.3482], ["H", 0.6667, 0.6667, 0.3482], ["H", 0.6667, 0.1667, 0.3482], ["H", 0.8333, 0.5, 0.3482], ["H", 0.0, 0.8333, 0.3482], ["H", 1.0, 0.3333, 0.3482], ["Ga", 0.0018, 0.5043, 0.9999], ["Ga", 0.1677, 0.8353, 0.9997], ["Ga", 0.9991, 0.0011, 0.9988], ["Ga", 0.1661, 0.3347, 0.9994], ["Ga", 0.3315, 0.6689, 0.0028], ["Ga", 0.3347, 0.1696, 0.0004], ["Ga", 0.5033, 0.502, 0.0024], ["Ga", 0.6649, 0.8363, 0.0001], ["Ga", 0.501, 0.0045, 0.0005], ["Ga", 0.6665, 0.3359, 0.9998], ["Ga", 0.8351, 0.6705, 0.9993], ["Ga", 0.8336, 0.1683, 0.9988], ["N", 0.1641, 0.6689, 0.015], ["N", 0.3333, 0.0024, 0.014], ["N", 0.1665, 0.1685, 0.0134], ["N", 0.3333, 0.5005, 0.0142], ["N", 0.5002, 0.8371, 0.0146], ["N", 0.5004, 0.3332, 0.0149], ["N", 0.6696, 0.6719, 0.0142], ["N", 0.8329, 0.0016, 0.0132], ["N", 0.6687, 0.1695, 0.0139], ["N", 0.8339, 0.5031, 0.0134], ["N", 0.0005, 0.8362, 0.0137], ["N", 0.0007, 0.3362, 0.0134], ["Ga", 0.1656, 0.667, 0.0569], ["Ga", 0.3332, 0.0001, 0.0564], ["Ga", 0.1665, 0.1668, 0.056], ["Ga", 0.3328, 0.4994, 0.0567], ["Ga", 0.5007, 0.8343, 0.0568], ["Ga", 0.5002, 0.3327, 0.0569], ["Ga", 0.6679, 0.6679, 0.0565], ["Ga", 0.8337, 0.0005, 0.0559], ["Ga", 0.6674, 0.1672, 0.0562], ["Ga", 0.8334, 0.5005, 0.056], ["Ga", 0.0, 0.8338, 0.056], ["Ga", 0.0001, 0.3337, 0.056], ["N", 0.0, 0.5, 0.0704], ["N", 0.1667, 0.8333, 0.0704], ["N", 0.0, 0.0, 0.0704], ["N", 0.1667, 0.3333, 0.0704], ["N", 0.3333, 0.6667, 0.0704], ["N", 0.3333, 0.1667, 0.0704], ["N", 0.5, 0.5, 0.0704], ["N", 0.6667, 0.8333, 0.0704], ["N", 0.5, 0.0, 0.0704], ["N", 0.6667, 0.3333, 0.0704], ["N", 0.8333, 0.6667, 0.0704], ["N", 0.8333, 0.1667, 0.0704], ["Ga", 0.0, 0.5, 0.113], ["Ga", 0.1667, 0.8333, 0.113], ["Ga", 0.0, 0.0, 0.113], ["Ga", 0.1667, 0.3333, 0.113], ["Ga", 0.3333, 0.6667, 0.113], ["Ga", 0.3333, 0.1667, 0.113], ["Ga", 0.5, 0.5, 0.113], ["Ga", 0.6667, 0.8333, 0.113], ["Ga", 0.5, 0.0, 0.113], ["Ga", 0.6667, 0.3333, 0.113], ["Ga", 0.8333, 0.6667, 0.113], ["Ga", 0.8333, 0.1667, 0.113], ["N", 0.1667, 0.6667, 0.1269], ["N", 0.3333, 1.0, 0.1269], ["N", 0.1667, 0.1667, 0.1269], ["N", 0.3333, 0.5, 0.1269], ["N", 0.5, 0.8333, 0.1269], ["N", 0.5, 0.3333, 0.1269], ["N", 0.6667, 0.6667, 0.1269], ["N", 0.8333, 1.0, 0.1269], ["N", 0.6667, 0.1667, 0.1269], ["N", 0.8333, 0.5, 0.1269], ["N", 0.0, 0.8333, 0.1269], ["N", 1.0, 0.3333, 0.1269], ["Ga", 0.1667, 0.6667, 0.1695], ["Ga", 0.3333, 1.0, 0.1695], ["Ga", 0.1667, 0.1667, 0.1695], ["Ga", 0.3333, 0.5, 0.1695], ["Ga", 0.5, 0.8333, 0.1695], ["Ga", 0.5, 0.3333, 0.1695], ["Ga", 0.6667, 0.6667, 0.1695], ["Ga", 0.8333, 1.0, 0.1695], ["Ga", 0.6667, 0.1667, 0.1695], ["Ga", 0.8333, 0.5, 0.1695], ["Ga", 0.0, 0.8333, 0.1695], ["Ga", 1.0, 0.3333, 0.1695], ["N", 0.0, 0.5, 0.1834], ["N", 0.1667, 0.8333, 0.1834], ["N", 0.0, 0.0, 0.1834], ["N", 0.1667, 0.3333, 0.1834], ["N", 0.3333, 0.6667, 0.1834], ["N", 0.3333, 0.1667, 0.1834], ["N", 0.5, 0.5, 0.1834], ["N", 0.6667, 0.8333, 0.1834], ["N", 0.5, 0.0, 0.1834], ["N", 0.6667, 0.3333, 0.1834], ["N", 0.8333, 0.6667, 0.1834], ["N", 0.8333, 0.1667, 0.1834], ["Ga", 0.0, 0.5, 0.226], ["Ga", 0.1667, 0.8333, 0.226], ["Ga", 0.0, 0.0, 0.226], ["Ga", 0.1667, 0.3333, 0.226], ["Ga", 0.3333, 0.6667, 0.226], ["Ga", 0.3333, 0.1667, 0.226], ["Ga", 0.5, 0.5, 0.226], ["Ga", 0.6667, 0.8333, 0.226], ["Ga", 0.5, 0.0, 0.226], ["Ga", 0.6667, 0.3333, 0.226], ["Ga", 0.8333, 0.6667, 0.226], ["Ga", 0.8333, 0.1667, 0.226], ["N", 0.1667, 0.6667, 0.2399], ["N", 0.3333, 1.0, 0.2399], ["N", 0.1667, 0.1667, 0.2399], ["N", 0.3333, 0.5, 0.2399], ["N", 0.5, 0.8333, 0.2399], ["N", 0.5, 0.3333, 0.2399], ["N", 0.6667, 0.6667, 0.2399], ["N", 0.8333, 1.0, 0.2399], ["N", 0.6667, 0.1667, 0.2399], ["N", 0.8333, 0.5, 0.2399], ["N", 0.0, 0.8333, 0.2399], ["N", 1.0, 0.3333, 0.2399], ["H", 0.3333, 1.0, 0.2621], ["H", 0.1667, 0.1667, 0.2621], ["H", 0.3333, 0.5, 0.2621], ["H", 0.5, 0.8333, 0.2621], ["H", 0.6667, 0.6667, 0.2621], ["H", 0.6667, 0.1667, 0.2621], ["H", 0.8333, 0.5, 0.2621], ["H", 0.0, 0.8333, 0.2621], ["H", 1.0, 0.3333, 0.2621], ["O", 0.6812, 0.8286, 0.6528], ["Dy", 0.2554, 0.8528, 0.8724], ["O", 0.3473, 0.6755, 0.6506], ["Dy", 0.065, 0.7292, 0.7279], ["O", 0.1634, 0.0573, 0.781], ["Dy", 0.8767, 0.8289, 0.6789], ["O", 0.0087, 0.3481, 0.9055], ["O", 0.5834, 0.8343, 0.7095], ["O", 0.6675, 0.3285, 0.96], ["O", 0.1845, 0.1859, 0.9073], ["O", 0.2091, 0.3673, 0.7856], ["O", 0.741, 0.4726, 0.7864], ["Dy", 0.6722, 0.5328, 0.742], ["O", 0.3172, 0.6794, 0.9636], ["O", 0.3153, 0.1607, 0.6515], ["O", 0.8647, 0.5118, 0.9027], ["Dy", 0.8347, 0.3405, 0.9338], ["Dy", 0.6844, 0.0222, 0.6738], ["O", 0.3374, 0.0348, 0.9018], ["O", 0.86, 0.9772, 0.8335], ["O", 0.4997, 0.008, 0.9601], ["Dy", 0.3927, 0.7951, 0.7357], ["O", 0.0948, 0.9147, 0.7013], ["O", 0.8126, 0.4318, 0.8447], ["O", 0.2912, 0.7194, 0.7797], ["Dy", 0.8764, 0.8525, 0.8693], ["O", 0.1718, 0.3416, 0.9585], ["O", 0.0239, 0.4191, 0.8194], ["Dy", 0.6884, 0.051, 0.8748], ["O", 0.4889, 0.3352, 0.9017], ["O", 0.3085, 0.0201, 0.8389], ["O", 0.8872, 0.0159, 0.7003], ["O", 0.8707, 0.1618, 0.6502], ["Dy", 0.2675, 0.9093, 0.7934], ["Dy", 0.9384, 0.8945, 0.794], ["Dy", 0.1625, 0.5537, 0.6785], ["O", 0.8372, 0.6792, 0.9587], ["O", 0.0095, 0.5152, 0.9589], ["Dy", 0.2103, 0.0676, 0.7331], ["O", 0.0012, 0.5278, 0.7107], ["Dy", 0.066, 0.17, 0.6733], ["Dy", 0.9789, 0.1475, 0.9279], ["O", 0.4718, 0.1749, 0.783], ["O", 0.523, 0.499, 0.963], ["O", 0.575, 0.9635, 0.7651], ["O", 0.4817, 0.4598, 0.7743], ["Dy", 0.4962, 0.6524, 0.6786], ["O", 0.4848, 0.8616, 0.8859], ["Dy", 0.4725, 0.831, 0.9372], ["Dy", 0.3166, 0.1873, 0.869], ["Dy", 0.0333, 0.4919, 0.8683], ["O", 0.5064, 0.5011, 0.7114], ["O", 0.6419, 0.8253, 0.9593], ["Dy", 0.643, 0.2746, 0.8144], ["O", 0.0196, 0.9851, 0.6481], ["O", 0.2481, 0.7783, 0.6981], ["O", 0.1666, 0.6661, 0.9028], ["Dy", 0.1692, 0.0054, 0.9333], ["O", 0.5166, 0.361, 0.8369], ["O", 0.6676, 0.0952, 0.8295], ["O", 0.3424, 0.1786, 0.9594], ["O", 0.6535, 0.3311, 0.6529], ["Dy", 0.3336, 0.2583, 0.8003], ["O", 0.1707, 0.3709, 0.6524], ["O", 0.4175, 0.5886, 0.9185], ["O", 0.3047, 0.9362, 0.7471], ["O", 0.4933, 0.9974, 0.6517], ["Dy", 0.7592, 0.9878, 0.7378], ["O", 0.2119, 0.2473, 0.7136], ["Dy", 0.0022, 0.6836, 0.931], ["O", 0.3981, 0.1234, 0.7054], ["O", 0.8482, 0.1799, 0.9589], ["Dy", 0.2561, 0.5649, 0.8118], ["Dy", 0.6302, 0.5916, 0.8082], ["O", 0.7246, 0.7677, 0.7764], ["Dy", 0.1873, 0.5209, 0.9328], ["O", 0.1623, 0.8407, 0.9599], ["Dy", 0.2971, 0.965, 0.6723], ["Dy", 0.6616, 0.6683, 0.9367], ["Dy", 0.0188, 0.2194, 0.8121], ["Dy", 0.482, 0.3269, 0.6795], ["O", 0.3136, 0.5853, 0.715], ["O", 0.679, 0.6601, 0.8853], ["O", 0.5173, 0.6998, 0.8252], ["Dy", 0.3567, 0.3614, 0.9346], ["O", 0.0068, 0.0138, 0.9588], ["O", 0.2551, 0.5324, 0.8594], ["O", 0.8397, 0.6552, 0.6513], ["O", 0.0458, 0.8505, 0.8957], ["Dy", 0.8287, 0.4846, 0.6806], ["Dy", 0.6832, 0.4578, 0.8769], ["Dy", 0.4628, 0.6563, 0.8729], ["O", 0.5003, 0.4948, 0.6505], ["O", 0.0362, 0.7657, 0.7774], ["Dy", 0.5089, 0.1699, 0.9315], ["O", 0.7063, 0.1258, 0.7153], ["O", 0.8454, 0.6689, 0.7135], ["Dy", 0.66, 0.9221, 0.8038], ["O", 0.823, 0.9873, 0.8971], ["O", 0.991, 0.5082, 0.6496], ["O", 0.8803, 0.0623, 0.7793], ["O", 0.1439, 0.7007, 0.8363], ["Dy", 0.5534, 0.1514, 0.7385], ["O", 0.652, 0.3618, 0.7171], ["Dy", 0.3189, 0.4312, 0.7401], ["O", 0.1868, 0.2144, 0.8367], ["O", 0.8529, 0.7172, 0.8284], ["O", 0.6756, 0.2046, 0.9001], ["Dy", 0.946, 0.5886, 0.8093]]}, "structure_after_r2scan": {"lattice_angstrom": [[9.567, 5.524, 0.0], [-9.567, 5.524, 0.0], [0.0, 0.0, 45.969]], "sites_fractional": [["Ga", 0.9967, 0.499, 0.6102], ["Ga", 0.1644, 0.8308, 0.6014], ["Ga", 0.0018, 0.999, 0.6088], ["Ga", 0.1702, 0.3457, 0.6127], ["Ga", 0.3405, 0.6696, 0.6112], ["Ga", 0.3296, 0.1714, 0.6125], ["Ga", 0.5016, 0.4997, 0.6118], ["Ga", 0.6723, 0.8328, 0.6118], ["Ga", 0.5047, 0.001, 0.6115], ["Ga", 0.6644, 0.3313, 0.613], ["Ga", 0.832, 0.6614, 0.6112], ["Ga", 0.8452, 0.1701, 0.6105], ["N", 0.17, 0.6659, 0.5963], ["N", 0.3339, 0.0023, 0.598], ["N", 0.1667, 0.1733, 0.5973], ["N", 0.3376, 0.5032, 0.5966], ["N", 0.5058, 0.8361, 0.597], ["N", 0.4986, 0.331, 0.5973], ["N", 0.6682, 0.666, 0.597], ["N", 0.8349, 0.9978, 0.5959], ["N", 0.6717, 0.1679, 0.5979], ["N", 0.8297, 0.4962, 0.5963], ["N", 0.9971, 0.8291, 0.5949], ["N", 0.0047, 0.3387, 0.5959], ["Ga", 0.1672, 0.6637, 0.5532], ["Ga", 0.3361, 0.0032, 0.5537], ["Ga", 0.1672, 0.169, 0.5547], ["Ga", 0.3338, 0.4996, 0.5545], ["Ga", 0.5014, 0.8336, 0.5546], ["Ga", 0.5005, 0.3338, 0.5548], ["Ga", 0.6664, 0.6666, 0.5546], ["Ga", 0.8325, 0.9994, 0.554], ["Ga", 0.6683, 0.168, 0.555], ["Ga", 0.8321, 0.499, 0.5543], ["Ga", 0.9969, 0.8324, 0.5526], ["Ga", 0.001, 0.3336, 0.5541], ["N", 0.0, 0.5, 0.5399], ["N", 0.1667, 0.8333, 0.5399], ["N", 0.0, 0.0, 0.5399], ["N", 0.1667, 0.3333, 0.5399], ["N", 0.3333, 0.6667, 0.5399], ["N", 0.3333, 0.1667, 0.5399], ["N", 0.5, 0.5, 0.5399], ["N", 0.6667, 0.8333, 0.5399], ["N", 0.5, 0.0, 0.5399], ["N", 0.6667, 0.3333, 0.5399], ["N", 0.8333, 0.6667, 0.5399], ["N", 0.8333, 0.1667, 0.5399], ["Ga", 0.0, 0.5, 0.4974], ["Ga", 0.1667, 0.8333, 0.4974], ["Ga", 0.0, 0.0, 0.4974], ["Ga", 0.1667, 0.3333, 0.4974], ["Ga", 0.3333, 0.6667, 0.4974], ["Ga", 0.3333, 0.1667, 0.4974], ["Ga", 0.5, 0.5, 0.4974], ["Ga", 0.6667, 0.8333, 0.4974], ["Ga", 0.5, 0.0, 0.4974], ["Ga", 0.6667, 0.3333, 0.4974], ["Ga", 0.8333, 0.6667, 0.4974], ["Ga", 0.8333, 0.1667, 0.4974], ["N", 0.1667, 0.6667, 0.4834], ["N", 0.3333, 1.0, 0.4834], ["N", 0.1667, 0.1667, 0.4834], ["N", 0.3333, 0.5, 0.4834], ["N", 0.5, 0.8333, 0.4834], ["N", 0.5, 0.3333, 0.4834], ["N", 0.6667, 0.6667, 0.4834], ["N", 0.8333, 1.0, 0.4834], ["N", 0.6667, 0.1667, 0.4834], ["N", 0.8333, 0.5, 0.4834], ["N", 0.0, 0.8333, 0.4834], ["N", 1.0, 0.3333, 0.4834], ["Ga", 0.1667, 0.6667, 0.4409], ["Ga", 0.3333, 1.0, 0.4409], ["Ga", 0.1667, 0.1667, 0.4409], ["Ga", 0.3333, 0.5, 0.4409], ["Ga", 0.5, 0.8333, 0.4409], ["Ga", 0.5, 0.3333, 0.4409], ["Ga", 0.6667, 0.6667, 0.4409], ["Ga", 0.8333, 1.0, 0.4409], ["Ga", 0.6667, 0.1667, 0.4409], ["Ga", 0.8333, 0.5, 0.4409], ["Ga", 0.0, 0.8333, 0.4409], ["Ga", 1.0, 0.3333, 0.4409], ["N", 0.0, 0.5, 0.4269], ["N", 0.1667, 0.8333, 0.4269], ["N", 0.0, 0.0, 0.4269], ["N", 0.1667, 0.3333, 0.4269], ["N", 0.3333, 0.6667, 0.4269], ["N", 0.3333, 0.1667, 0.4269], ["N", 0.5, 0.5, 0.4269], ["N", 0.6667, 0.8333, 0.4269], ["N", 0.5, 0.0, 0.4269], ["N", 0.6667, 0.3333, 0.4269], ["N", 0.8333, 0.6667, 0.4269], ["N", 0.8333, 0.1667, 0.4269], ["Ga", 0.0, 0.5, 0.3844], ["Ga", 0.1667, 0.8333, 0.3844], ["Ga", 0.0, 0.0, 0.3844], ["Ga", 0.1667, 0.3333, 0.3844], ["Ga", 0.3333, 0.6667, 0.3844], ["Ga", 0.3333, 0.1667, 0.3844], ["Ga", 0.5, 0.5, 0.3844], ["Ga", 0.6667, 0.8333, 0.3844], ["Ga", 0.5, 0.0, 0.3844], ["Ga", 0.6667, 0.3333, 0.3844], ["Ga", 0.8333, 0.6667, 0.3844], ["Ga", 0.8333, 0.1667, 0.3844], ["N", 0.1667, 0.6667, 0.3704], ["N", 0.3333, 1.0, 0.3704], ["N", 0.1667, 0.1667, 0.3704], ["N", 0.3333, 0.5, 0.3704], ["N", 0.5, 0.8333, 0.3704], ["N", 0.5, 0.3333, 0.3704], ["N", 0.6667, 0.6667, 0.3704], ["N", 0.8333, 1.0, 0.3704], ["N", 0.6667, 0.1667, 0.3704], ["N", 0.8333, 0.5, 0.3704], ["N", 0.0, 0.8333, 0.3704], ["N", 1.0, 0.3333, 0.3704], ["H", 0.3333, 1.0, 0.3482], ["H", 0.1667, 0.1667, 0.3482], ["H", 0.3333, 0.5, 0.3482], ["H", 0.5, 0.8333, 0.3482], ["H", 0.6667, 0.6667, 0.3482], ["H", 0.6667, 0.1667, 0.3482], ["H", 0.8333, 0.5, 0.3482], ["H", 0.0, 0.8333, 0.3482], ["H", 1.0, 0.3333, 0.3482], ["Ga", 1.0, 0.5013, 0.9997], ["Ga", 0.1655, 0.8319, 0.9993], ["Ga", 0.9983, 0.9992, 0.9987], ["Ga", 0.1649, 0.3324, 0.9991], ["Ga", 0.3307, 0.6674, 0.0021], ["Ga", 0.3332, 0.1664, 0.0001], ["Ga", 0.5011, 0.4986, 0.0022], ["Ga", 0.6644, 0.8334, 0.9999], ["Ga", 0.4996, 0.0019, 0.0003], ["Ga", 0.6647, 0.3328, 0.9993], ["Ga", 0.834, 0.668, 0.9992], ["Ga", 0.833, 0.1658, 0.9989], ["N", 0.1632, 0.6663, 0.0146], ["N", 0.3316, 0.9994, 0.0136], ["N", 0.1659, 0.1667, 0.0132], ["N", 0.3321, 0.499, 0.0139], ["N", 0.4997, 0.8349, 0.0142], ["N", 0.4991, 0.3303, 0.0146], ["N", 0.6681, 0.6688, 0.0139], ["N", 0.8321, 0.9992, 0.0131], ["N", 0.6676, 0.1671, 0.0137], ["N", 0.8324, 0.5002, 0.0131], ["N", 0.9994, 0.8341, 0.0135], ["N", 0.9999, 0.3342, 0.0133], ["Ga", 0.1655, 0.6668, 0.0567], ["Ga", 0.3329, 0.9998, 0.0562], ["Ga", 0.1665, 0.1667, 0.056], ["Ga", 0.3326, 0.4993, 0.0565], ["Ga", 0.5005, 0.8341, 0.0566], ["Ga", 0.5, 0.3322, 0.0567], ["Ga", 0.6677, 0.6676, 0.0564], ["Ga", 0.8334, 0.0001, 0.0559], ["Ga", 0.6671, 0.1669, 0.0561], ["Ga", 0.8332, 0.5001, 0.0559], ["Ga", 0.9999, 0.8336, 0.0559], ["Ga", 0.0001, 0.3335, 0.056], ["N", 0.0, 0.5, 0.0704], ["N", 0.1667, 0.8333, 0.0704], ["N", 0.0, 0.0, 0.0704], ["N", 0.1667, 0.3333, 0.0704], ["N", 0.3333, 0.6667, 0.0704], ["N", 0.3333, 0.1667, 0.0704], ["N", 0.5, 0.5, 0.0704], ["N", 0.6667, 0.8333, 0.0704], ["N", 0.5, 0.0, 0.0704], ["N", 0.6667, 0.3333, 0.0704], ["N", 0.8333, 0.6667, 0.0704], ["N", 0.8333, 0.1667, 0.0704], ["Ga", 0.0, 0.5, 0.113], ["Ga", 0.1667, 0.8333, 0.113], ["Ga", 0.0, 0.0, 0.113], ["Ga", 0.1667, 0.3333, 0.113], ["Ga", 0.3333, 0.6667, 0.113], ["Ga", 0.3333, 0.1667, 0.113], ["Ga", 0.5, 0.5, 0.113], ["Ga", 0.6667, 0.8333, 0.113], ["Ga", 0.5, 0.0, 0.113], ["Ga", 0.6667, 0.3333, 0.113], ["Ga", 0.8333, 0.6667, 0.113], ["Ga", 0.8333, 0.1667, 0.113], ["N", 0.1667, 0.6667, 0.1269], ["N", 0.3333, 1.0, 0.1269], ["N", 0.1667, 0.1667, 0.1269], ["N", 0.3333, 0.5, 0.1269], ["N", 0.5, 0.8333, 0.1269], ["N", 0.5, 0.3333, 0.1269], ["N", 0.6667, 0.6667, 0.1269], ["N", 0.8333, 1.0, 0.1269], ["N", 0.6667, 0.1667, 0.1269], ["N", 0.8333, 0.5, 0.1269], ["N", 0.0, 0.8333, 0.1269], ["N", 1.0, 0.3333, 0.1269], ["Ga", 0.1667, 0.6667, 0.1695], ["Ga", 0.3333, 1.0, 0.1695], ["Ga", 0.1667, 0.1667, 0.1695], ["Ga", 0.3333, 0.5, 0.1695], ["Ga", 0.5, 0.8333, 0.1695], ["Ga", 0.5, 0.3333, 0.1695], ["Ga", 0.6667, 0.6667, 0.1695], ["Ga", 0.8333, 1.0, 0.1695], ["Ga", 0.6667, 0.1667, 0.1695], ["Ga", 0.8333, 0.5, 0.1695], ["Ga", 0.0, 0.8333, 0.1695], ["Ga", 1.0, 0.3333, 0.1695], ["N", 0.0, 0.5, 0.1834], ["N", 0.1667, 0.8333, 0.1834], ["N", 0.0, 0.0, 0.1834], ["N", 0.1667, 0.3333, 0.1834], ["N", 0.3333, 0.6667, 0.1834], ["N", 0.3333, 0.1667, 0.1834], ["N", 0.5, 0.5, 0.1834], ["N", 0.6667, 0.8333, 0.1834], ["N", 0.5, 0.0, 0.1834], ["N", 0.6667, 0.3333, 0.1834], ["N", 0.8333, 0.6667, 0.1834], ["N", 0.8333, 0.1667, 0.1834], ["Ga", 0.0, 0.5, 0.226], ["Ga", 0.1667, 0.8333, 0.226], ["Ga", 0.0, 0.0, 0.226], ["Ga", 0.1667, 0.3333, 0.226], ["Ga", 0.3333, 0.6667, 0.226], ["Ga", 0.3333, 0.1667, 0.226], ["Ga", 0.5, 0.5, 0.226], ["Ga", 0.6667, 0.8333, 0.226], ["Ga", 0.5, 0.0, 0.226], ["Ga", 0.6667, 0.3333, 0.226], ["Ga", 0.8333, 0.6667, 0.226], ["Ga", 0.8333, 0.1667, 0.226], ["N", 0.1667, 0.6667, 0.2399], ["N", 0.3333, 1.0, 0.2399], ["N", 0.1667, 0.1667, 0.2399], ["N", 0.3333, 0.5, 0.2399], ["N", 0.5, 0.8333, 0.2399], ["N", 0.5, 0.3333, 0.2399], ["N", 0.6667, 0.6667, 0.2399], ["N", 0.8333, 1.0, 0.2399], ["N", 0.6667, 0.1667, 0.2399], ["N", 0.8333, 0.5, 0.2399], ["N", 0.0, 0.8333, 0.2399], ["N", 1.0, 0.3333, 0.2399], ["H", 0.3333, 1.0, 0.2621], ["H", 0.1667, 0.1667, 0.2621], ["H", 0.3333, 0.5, 0.2621], ["H", 0.5, 0.8333, 0.2621], ["H", 0.6667, 0.6667, 0.2621], ["H", 0.6667, 0.1667, 0.2621], ["H", 0.8333, 0.5, 0.2621], ["H", 0.0, 0.8333, 0.2621], ["H", 1.0, 0.3333, 0.2621], ["O", 0.6853, 0.8338, 0.6528], ["Dy", 0.244, 0.8396, 0.8721], ["O", 0.3484, 0.6752, 0.6508], ["Dy", 0.0613, 0.7296, 0.7273], ["O", 0.1418, 0.0412, 0.7812], ["Dy", 0.8799, 0.8348, 0.6786], ["O", 0.004, 0.3373, 0.9051], ["O", 0.591, 0.8528, 0.7088], ["O", 0.6619, 0.3197, 0.9594], ["O", 0.1771, 0.1749, 0.9068], ["O", 0.2033, 0.3612, 0.7847], ["O", 0.7261, 0.4301, 0.7836], ["Dy", 0.6771, 0.5443, 0.7422], ["O", 0.3171, 0.6771, 0.9626], ["O", 0.3139, 0.1641, 0.653], ["O", 0.8541, 0.4967, 0.9014], ["Dy", 0.8285, 0.3281, 0.9334], ["Dy", 0.6963, 0.035, 0.6731], ["O", 0.3305, 0.0233, 0.9008], ["O", 0.8229, 0.9373, 0.8333], ["O", 0.4946, 0.0002, 0.9599], ["Dy", 0.3986, 0.8077, 0.7355], ["O", 0.1034, 0.9275, 0.7021], ["O", 0.7911, 0.3967, 0.8438], ["O", 0.357, 0.7546, 0.7855], ["Dy", 0.8619, 0.8332, 0.8693], ["O", 0.1682, 0.3356, 0.958], ["O", 0.0177, 0.4079, 0.819], ["Dy", 0.6808, 0.0306, 0.8728], ["O", 0.4844, 0.3241, 0.9006], ["O", 0.294, 0.0086, 0.8386], ["O", 0.898, 0.0268, 0.6989], ["O", 0.8813, 0.1609, 0.6489], ["Dy", 0.2464, 0.8837, 0.7957], ["Dy", 0.9178, 0.8732, 0.7946], ["Dy", 0.1632, 0.5524, 0.6791], ["O", 0.8312, 0.67, 0.9585], ["O", 0.004, 0.5067, 0.9583], ["Dy", 0.2297, 0.0664, 0.7356], ["O", 0.9995, 0.5268, 0.7103], ["Dy", 0.0896, 0.1679, 0.6732], ["Dy", 0.9709, 0.1353, 0.9271], ["O", 0.4452, 0.1527, 0.7802], ["O", 0.5149, 0.4884, 0.9628], ["O", 0.5877, 0.9874, 0.7615], ["O", 0.4754, 0.4416, 0.7733], ["Dy", 0.5014, 0.6631, 0.679], ["O", 0.4778, 0.8466, 0.8854], ["Dy", 0.4761, 0.8282, 0.9367], ["Dy", 0.3064, 0.1756, 0.8685], ["Dy", 0.0216, 0.4727, 0.8683], ["O", 0.5139, 0.5154, 0.7122], ["O", 0.6403, 0.8165, 0.9591], ["Dy", 0.615, 0.2424, 0.8138], ["O", 0.0268, 0.9806, 0.6473], ["O", 0.246, 0.7773, 0.6969], ["O", 0.152, 0.6503, 0.9013], ["Dy", 0.1632, 0.9946, 0.9328], ["O", 0.5, 0.3414, 0.8357], ["O", 0.6348, 0.0604, 0.8281], ["O", 0.337, 0.1686, 0.9588], ["O", 0.6517, 0.3334, 0.653], ["Dy", 0.3185, 0.2414, 0.7995], ["O", 0.1735, 0.3696, 0.6529], ["O", 0.4081, 0.574, 0.9182], ["O", 0.2635, 0.8929, 0.7489], ["O", 0.4993, 0.0002, 0.6516], ["Dy", 0.7712, 0.0069, 0.7361], ["O", 0.2435, 0.2511, 0.7125], ["Dy", 0.9928, 0.6714, 0.9302], ["O", 0.417, 0.1117, 0.708], ["O", 0.8463, 0.1723, 0.959], ["Dy", 0.2535, 0.5638, 0.8126], ["Dy", 0.6113, 0.5675, 0.8087], ["O", 0.7099, 0.7377, 0.7762], ["Dy", 0.1835, 0.5149, 0.9326], ["O", 0.1529, 0.8286, 0.9594], ["Dy", 0.3053, 0.9677, 0.6728], ["Dy", 0.6544, 0.6553, 0.9365], ["Dy", 0.0154, 0.2121, 0.8092], ["Dy", 0.4817, 0.3322, 0.681], ["O", 0.319, 0.5946, 0.7167], ["O", 0.6691, 0.6472, 0.8858], ["O", 0.4991, 0.6679, 0.8253], ["Dy", 0.3497, 0.3501, 0.9339], ["O", 0.0043, 0.0075, 0.9586], ["O", 0.2454, 0.5251, 0.8593], ["O", 0.8434, 0.661, 0.6507], ["O", 0.0408, 0.8382, 0.8948], ["Dy", 0.8304, 0.4915, 0.6794], ["Dy", 0.6761, 0.4494, 0.8749], ["Dy", 0.4547, 0.6436, 0.8731], ["O", 0.5032, 0.4994, 0.6515], ["O", 0.0142, 0.7382, 0.7783], ["Dy", 0.5038, 0.1599, 0.9304], ["O", 0.735, 0.155, 0.7138], ["O", 0.8464, 0.6754, 0.7125], ["Dy", 0.6229, 0.8935, 0.8004], ["O", 0.8169, 0.9722, 0.8967], ["O", 0.9962, 0.5132, 0.6494], ["O", 0.8658, 0.0411, 0.78], ["O", 0.1437, 0.6943, 0.832], ["Dy", 0.5896, 0.1851, 0.7387], ["O", 0.656, 0.377, 0.7147], ["Dy", 0.3238, 0.4326, 0.7399], ["O", 0.172, 0.2005, 0.836], ["O", 0.8296, 0.6799, 0.83], ["O", 0.6706, 0.177, 0.9013], ["Dy", 0.9233, 0.5577, 0.8089]]}, "definitions": "The barrier for holes is the channel's valence edge less the insulator's, and that for electrons is the insulator's conduction edge less the channel's. By our own rule, the glass's valence edge passes over one filled level for every 20 anions, which in oxides usually puts it 0.2 to 0.7 eV under the highest, and with nitrogen can put it further. Its conduction edge passes over up to as many empty levels that are spread over fewer than ten atoms.", "run_times": ["r²SCAN and HSE06 on the channel's crystal in our DFT code (4 atoms): 11 s on 16 vCPUs (Intel Xeon).", "melt, quench and vibrations of the glass with PET-MAD, 6 runs (95 atoms): 777 to 1,627 s each on 4 vCPUs (Intel Xeon).", "r²SCAN relaxation of the glass in our DFT code, 6 runs (95 atoms): 201 to 545 s each on 16 vCPUs (AMD EPYC, Intel Xeon).", "levels of the glass in our DFT code, once with HSE06 and twice with dielectric-dependent PBE0, 6 runs (95 atoms): 200 to 329 s each on 16 vCPUs (AMD EPYC).", "melt and quench of the insulator on the channel with PET-MAD, 10 runs (277 atoms): 1,134 to 7,802 s each on 16 vCPUs (AMD EPYC).", "r²SCAN relaxation of the stack in our DFT code, 10 runs (367 atoms): 356 to 1,634 s each on 16 vCPUs (AMD EPYC, Intel Xeon)."]}